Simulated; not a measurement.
{"formula": "Se0.875Fe0.125O2", "space_group": "P4_2/mbc", "property": "random alloy", "of": {"alloy": "Se1-xFexO2", "x": 0.125}, "method": {"name": "r²SCAN+rVV10 on a special quasirandom cell of 48 atoms, at 0 K and without the entropy of mixing; the gap is HSE06's without spin–orbit coupling, from that cell's highest filled level to its lowest empty one", "program": "The DFT code, and icet 4.0 for the arrangement", "known_error": "In our tests on 44 magnetic insulators of 3d metals, HSE06 missed the measured gap, mostly an edge of absorption, by 0.7 eV on average, and was usually too wide."}, "notes": ["The gap is that of one small arrangement, whose outermost levels may lie on a few atoms, so it can differ in a larger cell.", "In our tests two codes' mixing energies differed by up to 1.3 meV per atom, which here would be 0.04 eV in the interaction parameter.", "Without a U, r²SCAN's gap in a compound with moments on an open d shell can be several times too narrow, or missing.", "HSE06 can hold up the moments of an open d shell, and open a false gap in a compound that is really a metal, or make a real gap far too wide.", "r²SCAN+rVV10 can choose the wrong magnetic order for an end member, or give one to a crystal that really has none.", "The cell holds only 2 Fe atoms, so it is a rough stand-in for a random alloy.", "The distances are means over each shared site's 3 nearest atoms in the structure that is given, and leave out any bond that the cell has formed since."], "caution": "Some of these results are doubtful; see the notes after them.", "values": {"band_gap_eV": 1.64, "mixing_energy_meV_per_atom": 55.1, "interaction_parameter_eV_per_shared_site": 1.511, "formation_energy_eV_per_atom": -0.786, "net_spin_moment_μB_per_atom": 0.17, "mean_sizes_of_spin_moments_in_atomic_spheres_μB": {"Fe": 2.99}, "density_g_per_cm3": 4.16, "volume_Å3_per_atom": 14.38, "volume_above_vegards_law_percent": 3.4, "mean_lengths_of_the_given_structures_bonds_Å": {"Se–O": 1.78, "Fe–O": 1.86}}, "structure": {"cell": {"a": 8.179, "c": 5.188}, "sites": [[{"Se": 0.875, "Fe": 0.125}, "8h", 0.1331, 0.2112, 0], ["O", "8g", 0.3617, 0.8617, 0.25], ["O", "8h", 0.0667, 0.8096, 0]], "relaxed_in": "r²SCAN+rVV10", "starting_structure": "one between the relaxed SeO2 and FeO2, both begun in the structure of SeO2, which is a measured one from the Crystallography Open Database"}, "ground_state": {"method": "r²SCAN+rVV10", "program": "dft", "energy_above_hull_meV_per_atom": 67}, "notes_on_the_results": {"notes": ["Those differ slightly, which adds to the error of any difference between the runs, and can by itself fail a check.", "The cell didn't keep the structure that is given, since its atoms moved up to 1.5 Å from their sites and it was strained by 6%, so its values are those of a distorted form.", "FeO2 relaxes far from this structure, into space group P4_2/mnm, and the mixing energy and Vegard's law are taken from that form.", "Among measured and predicted phases the hull is of SeO2 (P4_2/mbc), Fe2(SeO3)3 (P6_3/m) and Fe2(SeO4)3 (P2_1/c), and lies 12 meV per atom below those end members.", "The cell's spins were started in the ferrimagnetic order that was found for FeO2. No other start was tried, so a lower state may exist, and a real alloy's spins may be disordered. The mixing energy is taken from each end member's own lowest state, which for SeO2 has no moments.", "The structure is the supercell's average, in SeO2's symmetry, and the atoms lie up to 1.47 Å from its sites. A learned potential took the relaxation's first steps, and DFT finished it.", "The formation energy is relative to trigonal Se, ferromagnetic bcc Fe and O₂ molecules."]}, "run_times": {"this_property": ["r²SCAN+rVV10 single point (24 atoms, 24 k-points, spin-polarised): 12 s on 4 vCPUs (AMD EPYC 9R45).", "r²SCAN+rVV10 relaxation (24 atoms, 24 k-points, 10 steps): 58 s on 4 vCPUs (Intel Xeon Platinum 8259CL).", "r²SCAN+rVV10 relaxation (24 atoms, 128 k-points, 2 steps): 3 s on one H100 GPU.", "r²SCAN+rVV10 single point with band energies, 2 runs (24 atoms, 24 k-points): 9 s (bands at 38 k-points) and 16 s (bands at 18 k-points) on 16 vCPUs (Intel Xeon).", "The learned potential PET-OMat, first guess at the structure, which DFT may not use (24 atoms): 19 s on 4 vCPUs (AMD EPYC).", "r²SCAN+rVV10 single point, 5 runs (24 atoms): from 9 s (54 k-points, light settings) to 24 s (36 k-points, spin-polarised) on 4 vCPUs (AMD EPYC), summing to 80 s.", "r²SCAN+rVV10 single point, 119 runs (spin-polarised): from 7 s (24 atoms, 54 k-points, light settings) to 1.8 min (48 atoms, 4×4×4 k-mesh) on 16 vCPUs (AMD EPYC), summing to 33 min.", "r²SCAN+rVV10 relaxation, 38 runs (spin-polarised): from 10 s (24 atoms, 54 k-points, 2 steps) to 4.1 min (24 atoms, 108 k-points, 24 steps) on 16 vCPUs (AMD EPYC), summing to 41 min.", "r²SCAN+rVV10 relaxation, with its SCF unconverged, 2 runs (24 atoms, 150 k-points, spin-polarised): 5.8 to 8.2 min each on 16 vCPUs (AMD EPYC).", "r²SCAN+rVV10 relaxation, 2 runs (24 atoms, 150 k-points, spin-polarised, 40 steps): 75 to 90 min each on 32 vCPUs (AMD EPYC).", "r²SCAN+rVV10 single point (24 atoms, 36 k-points, spin-polarised): 4.7 min on 16 vCPUs (AMD EPYC).", "r²SCAN+rVV10 single point with band energies, 5 runs (spin-polarised): from 25 s (24 atoms, 160 k-points, bands at 25 k-points) to 3.6 min (48 atoms, 4×4×4 k-mesh, bands at 78 k-points) on 16 vCPUs (AMD EPYC), summing to 8.7 min.", "The learned potential PET-OMat, relaxations of the shaken end members, with the choice of their supercell (48 atoms): 37 s on 4 vCPUs (AMD EPYC).", "icet and the learned potential PET-OMat, search for a special quasirandom structure, and its relaxation to start DFT from (48 atoms): 1.9 min on 4 vCPUs (AMD EPYC).", "r²SCAN+rVV10 relaxation, unconverged, 4 runs (48 atoms, 36 k-points, spin-polarised, 6 steps): 3.2 to 3.6 min each on 16 vCPUs (AMD EPYC), summing to 14 min.", "HSE06 single point with band energies, 2 runs (48 atoms, 12 k-points, bands at 5 k-points, spin-polarised): 2.4 to 2.5 min each on 32 vCPUs (AMD EPYC).", "PBEsol+U single point, 2 runs (48 atoms, 8 k-points, spin-polarised): 16 to 24 s each on 16 vCPUs (AMD EPYC).", "PBEsol+U search for the lowest filling of the orbitals (48 atoms, 8 k-points, spin-polarised, light settings): 67 s on 16 vCPUs (AMD EPYC).", "Together these used 122 vCPU-hours and 3 s of an H100.", "Its runs, timed or not, include those on its pure end members."]}}